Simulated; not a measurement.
{"formula": "Ce4US5", "space_group": "I4/m", "property": "magnetic ground state among collinear orders", "method": {"name": "r²SCAN", "program": "dft", "known_error": "On compounds of Ce, Yb and the actinides in our tests, it told rightly whether a magnet has a net moment or is an antiferromagnet in 29 of 41, and gave moments to 30 of 43 that have no magnetic order. Its competing phases and elements may have used any of our builds. Put on one zero, their energies agreed within 0.13 meV per atom in nine of ten, but about one magnetic run in fifty ended in another state."}, "notes": ["The moments are spins alone, and a site's is that within a sphere whose radius is about 0.4 of its atom's shortest bond.", "The values with spin–orbit coupling rest on a further run, with no atom moved and the spins started along c. All the others leave it out. A small change in Ce's spin doesn't show that the coupling matters little.", "r²SCAN leaves the 4f electron of trivalent Ce at the Fermi level, which can make an insulator a metal. A partly filled 4f shell has several states in r²SCAN, and a calculation can end in one that is up to 0.1 eV per atom above the lowest.", "A partly filled 5f shell has several states in r²SCAN, and a calculation can end in one that is up to 0.1 eV per atom above the lowest, with another gap and another ranking of the magnetic orders. In our tests, r²SCAN's volumes for metals with moments on uranium ran from 4% too small to 7% too large.", "The moments on uranium are the spins alone, without the orbital moment, which opposes the spin and is usually as large or larger. The real moments on uranium, and their order, may be quite different, and in many such metals they vanish.", "DFT can miss strong correlation in the 5f bands of uranium, so the real states at the Fermi level may be quite different.", "r²SCAN can give a metal moments that are too large, or that the real one lacks, and can choose the wrong order.", "The moment on Ce is the spin alone, without the orbital moment, which opposes the spin and is usually larger."], "caution": "Some of these results are doubtful; see the notes after them.", "structure": {"cell": {"a": 9.118, "c": 5.768}, "sites": [["Ce", "8h", 0.2009, 0.4013, 0], ["U", "2a", 0, 0, 0], ["S", "2b", 0, 0, 0.5], ["S", "8h", 0.0988, 0.703, 0]], "relaxed_in": "r²SCAN", "starting_structure": "a calculated one from the Alexandria database"}, "values": {"magnetic_order": "antiferromagnetic", "kind_of_order_is_decided_in_this_method": true, "net_moment_μB_per_formula_unit": 0.0, "site_moments_μB": {"Ce": [0.99, -0.99], "U": [2.56, -2.56]}, "with_spin_orbit": {"sizes_of_spin_moments_μB": {"Ce": 0.97, "U": 2.35}}, "without_it_on_the_same_k_points": {"sizes_of_spin_moments_μB": {"Ce": 0.99, "U": 2.54}}, "list_of_orders_from_another_structure_or_filling": [{"order": "spins opposed in all of the U–U pairs at 5.77 Å, half at 7.05 Å, half of the Ce–Ce pairs at 4.07 Å, half at 5.77 Å, 2/3 of the Ce–U pairs at 4.08 Å and half at 5.74 Å", "energy_meV_per_magnetic_atom": -32}, {"order": "spins opposed in all of the U–U pairs at 5.77 Å, half at 7.05 Å, half of the Ce–Ce pairs at 4.07 Å, half at 5.77 Å, 1/3 of the Ce–U pairs at 4.08 Å and half at 5.74 Å", "energy_meV_per_magnetic_atom": -31}, {"order": "spins opposed in none of the U–U pairs at 5.77 Å, none at 7.05 Å, all of the Ce–Ce pairs at 4.07 Å, half at 5.77 Å, half of the Ce–U pairs at 4.08 Å and half at 5.74 Å", "energy_meV_per_magnetic_atom": -29}, {"order": "parallel spins", "energy_meV_per_magnetic_atom": 0}, {"order": "Ce opposed to U (spins opposed in none of the U–U pairs at 5.77 Å, none at 7.05 Å, none of the Ce–Ce pairs at 4.07 Å, none at 5.77 Å, all of the Ce–U pairs at 4.08 Å and all at 5.74 Å)", "energy_meV_per_magnetic_atom": 9.6}]}, "ground_state": {"method": "r²SCAN", "program": "dft", "energy_above_hull_meV_per_atom": 12}, "notes_on_the_results": {"notes": ["By their coarse meshes of k-points, the list's energies can be several meV off.", "U spins are opposed in all of the U–U pairs at 5.77 Å and in half at 7.06 Å. Ce spins are opposed in half of the Ce–Ce pairs at 4.06 Å and in half at 4.08 Å. The pairs of U spins that S bridges at over 140° are U–S–U at 5.77 Å (180°), all opposed.", "This is the lowest state found from 12 collinear starts. The list's distances and energies, per Ce or U atom, are from rougher runs with fewer k-points, on the structure to which parallel spins first relaxed. The order that ends lowest has all of U–U at 5.77 Å, half at 7.05 Å, half of Ce–Ce at 4.07 Å, all at 5.77 Å, half of Ce–U at 4.08 Å and none at 5.74 Å opposed. With the two compared states relaxed and with the full k-points, this state lies 6.3 meV per Ce or U atom below parallel spins. The list leaves out further states, from −28 up.", "Parallel spins gain 28 meV per Ce or U atom by a distortion that changes the crystal's symmetry, to which an opposed order led, and the comparison allows for that. Much of that gain may come from another filling of the f orbitals, and not from the atoms' moves.", "The list is from before parallel spins gained 28 meV per Ce or U atom, so its differences hold much of that gain, and aren't couplings of the spins."]}}